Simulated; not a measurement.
{"formula": "Ba2LaTi3O9", "space_group": "Cmmm", "property": "pair of antisites", "of": {"defect": "Ba and La on each other's sites", "charge": 0}, "method": {"name": "r²SCAN+U (U = 1.4 eV on Ti) supercell, relaxed in a fixed cell", "program": "dft", "known_error": "It wasn't checked against measurement; in our tests larger cells changed it by up to 0.52 eV, and may change it by more where the two atoms aren't neighbours or leave their sites."}, "notes": ["Two nearby atoms of unlike elements, from among Ba, La and Ti, were exchanged in a ferromagnetic supercell of 60 atoms that repeats every 9.7 Å, and all atoms were relaxed in the fixed cell.", "An element's sites are numbered in the order in which the structure lists them.", "The remaining notes are on the crystal's structure and ground state.", "r²SCAN+U can choose the wrong magnetic order, or give one to a crystal that really has none."], "caution": "Some of these results are doubtful; see the notes after them.", "values": {"energy_to_exchange_two_nearby_atoms_eV": 0.13}, "structure": {"cell": {"a": 5.636, "b": 16.887, "c": 3.971}, "sites": [["Ba", "4i", 0, 0.3325, 0], ["La", "2a", 0, 0, 0], ["Ti", "2c", 0.5, 0, 0.5], ["Ti", "4j", 0, 0.1663, 0.5], ["O", "2b", 0.5, 0, 0], ["O", "4f", 0.25, 0.25, 0.5], ["O", "4i", 0, 0.1593, 0], ["O", "8q", 0.2409, 0.0789, 0.5]], "relaxed_in": "r²SCAN+U (U = 1.4 eV on Ti)", "starting_structure": "a guess, made by putting other elements into another crystal's structure, and relaxing or resizing it with learned potentials"}, "ground_state": {"method": "r²SCAN+U", "program": "dft", "energy_above_hull_meV_per_atom": 0, "magnetic_order": "ferromagnetic"}, "notes_on_the_results": {"notes": ["The cheapest pair is Ba–La (3.99 Å), whose exchange takes 0.13 eV.", "The mean distance to the atoms that were nearest to each site goes from 2.85 to 2.77 Å with La on Ba's site (12 O, which end at 2.68 to 2.95 Å) and from 2.75 to 2.83 Å with Ba on La's site (12 O, which end at 2.78 to 2.98 Å).", "With a U, electrons can settle in several states. Those beside the swap weren't fully searched, and no start moved an electron between atoms, so a lower state may have been missed.", "A learned potential (PET-OMat) gave DFT its first guess, and found no other low minimum by pushing the atoms around this pair, leaving aside any in which it goes back. Further pairs were relaxed only with that potential, which puts La–Ti2 (3.44 Å), La–Ti1 (3.45 Å), Ba–Ti2 (3.44 Å) and Ba–Ti1 (3.46 Å) higher, though it can misrank them.", "The remaining notes are on the crystal's structure and ground state.", "The ground state's Fermi level lies about 0.6 eV above a gap of about 2.5 eV, with 1 electron between them for every 15 atoms.", "The crystal comes out as a metal with its U, which suits insulators: a U favours moments, and an order of charges or orbitals that would open a gap can be missed."]}, "run_times": {"this_property": ["The learned potential PET-OMat, relaxations of a supercell with an antisite pair (60 atoms, 5 defect positions): 88 s on 16 vCPUs (AMD EPYC).", "r²SCAN+U relaxation in a fixed cell, 2 runs (60 atoms, 3×3×3 k-mesh, spin-polarised, 5 steps): 2.0 to 3.4 min each on 16 vCPUs (AMD EPYC).", "r²SCAN+U single point, 3 runs (spin-polarised): from 36 s (15 atoms, 768 k-points) to 15 min (60 atoms, 192 k-points) on 16 vCPUs, summing to 28 min.", "r²SCAN+U single point (15 atoms, 108 k-points, spin-polarised): 22 s on 4 vCPUs (AMD EPYC).", "Together these used 9.3 vCPU-hours.", "Its runs, timed or not, include those on the perfect crystal."]}}